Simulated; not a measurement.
{"formula": "C7H9N", "space_group": "C2/c", "property": "orbital make-up of the electronic states", "method": {"name": "r²SCAN+rVV10, with Löwdin's projections of the states", "program": "our DFT code", "known_error": "In our tests on 61 crystals, our DFT code and VASP agreed within 0.05 eV on a centre and 1 point on a share nine times in ten, but another choice of orbitals often changes a share by 10 to 60% of itself, and typically moves a centre by 0.1 eV, or by 0.3 for an early metal's d and 0.7 for a metal's p."}, "notes": ["Our DFT code projects the states on free atoms' orbitals, made orthogonal by Löwdin's method, and our own script averages over energy, so counts and shares are approximate.", "A shell's centre is the mean energy of the middle 80% of its filled states, over all its element's atoms, and its marks are the means around their 10% and 90% points. Its count includes its share of the bonds, so a formally empty shell has one too.", "What a shell has below the lowest energy that is counted, as in the 2s bands of N, O and F, is left out, so its count can be short.", "Energies are from the valence-band top, and states are counted down to −12 eV. A shell may have gaps between its marks, so its centre is a mean and needn't be a level. Weight in a distant band can pull a mark far out, and the centre too.", "The shares of the highest filled and the lowest empty state are means over any states that are degenerate with them. Those within 0.3 eV can differ, since a flatter band nearby can outweigh that state.", "The rest of the states lies in shells that aren't named, such as most elements' outer s, or in no orbital, as between the atoms.", "The remaining notes are on the crystal's structure and ground state.", "In a crystal of molecules, the gap in r²SCAN+rVV10 was typically 35 to 45% narrower than by G₀W₀ in our tests."], "values": {"filled_shells": {"C 2p": {"electrons_per_atom": 2.9, "centre_eV": -4.25, "lower_mark_eV": -8.2, "upper_mark_eV": -0.7}, "H 1s": {"electrons_per_atom": 0.7, "centre_eV": -4.6, "lower_mark_eV": -8.3, "upper_mark_eV": -2.3}, "N 2p": {"electrons_per_atom": 3.4, "centre_eV": -2.76, "lower_mark_eV": -7.5, "upper_mark_eV": -0.2}}, "shares_within_0.3_eV_of_the_valence_band_top_percent": {"C 2p": 55, "N 2p": 30, "H 1s": 6, "the rest": 8}, "shares_within_0.3_eV_of_the_conduction_band_bottom_percent": {"C 2p": 64, "N 2p": 27, "H 1s": 2, "the rest": 7}, "shares_of_the_highest_filled_state_percent": {"C 2p": 53, "N 2p": 32, "H 1s": 6, "the rest": 9}, "shares_of_the_lowest_empty_state_percent": {"C 2p": 62, "N 2p": 30, "H 1s": 1, "the rest": 7}}, "structure": {"cell": {"a": 12.901, "b": 6.223, "c": 9.229, "beta": 127.75}, "sites": [["C", "4e", 0, 0.1156, 0.25], ["C", "8f", 0.0833, 0.2201, 0.9039], ["C", "8f", 0.0886, -0.0039, 0.9127], ["C", "8f", 0.1847, 0.1169, 0.5912], ["H", "4e", 0, 0.2906, 0.25], ["H", "8f", 0.1496, 0.3142, 0.0277], ["H", "8f", 0.1624, 0.0851, 0.686], ["H", "8f", 0.1812, 0.2903, 0.5717], ["H", "8f", 0.2151, 0.4384, 0.3429], ["N", "4e", 0, 0.669, 0.25]], "relaxed_in": "r²SCAN+rVV10", "starting_structure": "a measured one from the Crystallography Open Database"}, "ground_state": {"method": "r²SCAN+rVV10", "program": "our DFT code", "energy_above_hull_meV_per_atom": 128, "magnetic_order": "none"}, "notes_on_the_results": {"notes": ["The remaining notes are on the crystal's structure and ground state.", "Its volume ends 8% smaller than in the measured structure from which it began. The calculation leaves out thermal and zero-point expansion."]}, "run_times": {"this_property": ["Our DFT code, r²SCAN+rVV10 single point with density of states (34 atoms, 5×5×5 k-mesh, 11×11×11 k-mesh for the density of states): 28 s on 16 vCPUs (AMD EPYC)."]}}